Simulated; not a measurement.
{"formula": "BaZnGa", "space_group": "C2/m", "property": "relaxed structure and formation energy", "method": {"name": "r²SCAN", "program": "dft", "known_error": "On alloys and other crystals with few anions or none in our tests, it missed measured formation enthalpies by 0.05 eV per atom and volumes by 1.5% on average. Its competing phases and elements may have used any of our builds. Put on one zero, their energies agreed within 0.13 meV per atom in nine of ten, but about one magnetic run in fifty ended in another state."}, "notes": ["The hull is built from a list of measured and predicted phases of these elements, in the same method. Most of those were relaxed by a learned potential and then loosely by DFT, which in a few left the potential's cell as it was.", "The states at the Fermi level are averaged over about 0.1 eV.", "The formation energy is relative to bcc Ba, hcp Zn and α-Ga."], "structure": {"cell": {"a": 11.754, "b": 4.428, "c": 7.94, "beta": 127.93}, "sites": [["Ba", "4i", 0.064, 0, 0.3354], ["Zn", "4i", 0.2804, 0, 0.1599], ["Ga", "4i", 0.3563, 0, 0.9156]], "relaxed_in": "r²SCAN", "before_relaxation": {"source": "a calculated one from the Alexandria database", "space_group": "C2/m", "cell": {"a": 11.224, "b": 4.788, "c": 8.204, "beta": 131.55}, "sites": [["Ba", "4i", 0.0489, 0, 0.3169], ["Zn", "4i", 0.3015, 0, 0.2181], ["Ga", "4i", 0.349, 0, 0.9091]]}}, "values": {"formation_energy_eV_per_atom": -0.385, "energy_above_hull_meV_per_atom": 31, "cohesive_energy_eV_per_atom": 2.5, "band_gap_eV": 0.0, "states_at_fermi_level_per_eV_per_atom": 0.53, "unenhanced_sommerfeld_coefficient_mJ_per_K2_per_mol_of_atoms": 1.25, "density_g_per_cm3": 5.55, "volume_Å3_per_atom": 27.17, "magnetic_order": "none", "dimensions_of_bonding": 3, "is_polar": false, "nearest_neighbours_Å": {"Zn–Ga": 2.58, "Ba–Ga": 3.46}, "neighbours": {"Ba": "6 Ga at 3.46 to 4.03 Å, 6 Zn (3 at 3.50, 1 at 3.57 and 2 at 3.91 Å) and 3 Ba (1 at 3.73 and 2 at 4.10 Å)", "Zn": "3 Ga (2 at 2.58 and 1 at 2.59 Å), 2 Zn at 3.10 Å and 6 Ba (3 at 3.50, 1 at 3.57 and 2 at 3.91 Å)", "Ga": "3 Zn (2 at 2.58 and 1 at 2.59 Å), 1 Ga at 2.77 Å and 5 Ba (2 at 3.46, 2 at 3.47 and 1 at 3.68 Å)"}, "lowest_mixture_of_other_formulas": [{"formula": "Ba5Ga6", "space_group": "P6_3/mcm", "share_of_atoms": 0.55, "formation_energy_eV_per_atom": -0.515, "structure_is_from": "the Materials Project"}, {"formula": "BaZn5", "space_group": "Cmcm", "share_of_atoms": 0.4, "formation_energy_eV_per_atom": -0.26, "structure_is_from": "the Materials Project"}, {"formula": "BaGa2", "space_group": "P6/mmm", "share_of_atoms": 0.05, "formation_energy_eV_per_atom": -0.577, "structure_is_from": "the Materials Project"}], "energy_above_that_mixture_meV_per_atom": 31}, "notes_on_the_results": {"notes": ["DFT reaches this structure both by itself and after a learned potential has taken the relaxation's first steps. No distortion of lower symmetry was looked for, except any that an order of spins or orbitals brings, so the crystal may be unstable against one.", "Another structure of this formula, one from Alexandria in space group Imm2, lies 12 meV per atom above the crystal.", "No lower state came from starting with parallel or opposed spins."]}, "run_times": {"relaxation_and_ground_state": ["The learned potential PET-MAD, first guess at the structure, which DFT may not use (6 atoms): 14 s on 4 vCPUs (Intel Xeon).", "r²SCAN single point, 9 runs (6 atoms): from 9 s (240 k-points, light settings) to 29 s (576 k-points) on 4 vCPUs, summing to 2.9 min.", "r²SCAN single point, 4 runs (12 atoms, 120 k-points, spin-polarised, light settings): 7 to 15 s each on 16 vCPUs (AMD EPYC), summing to 41 s.", "r²SCAN relaxation, 3 runs (6 atoms): from 8 s (240 k-points, 4 steps) to 29 s (256 k-points, spin-polarised, 10 steps) on 16 vCPUs (AMD EPYC), summing to 62 s.", "r²SCAN relaxation, 2 runs (6 atoms, 96 k-points): 9 s (2 steps) and 19 s (9 steps) on 4 vCPUs.", "r²SCAN single point with band energies (6 atoms, 288 k-points, bands at 386 k-points): 10 s on 16 vCPUs (Intel Xeon).", "Together these used 45 vCPU-minutes."]}}